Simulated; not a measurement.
{"formula": "FeNb3Se6", "space_group": "P6_322", "property": "relaxed structure and formation energy", "method": {"name": "r²SCAN", "program": "dft", "known_error": "On magnetic metals in our tests, it missed measured formation enthalpies by 0.08 eV per atom and volumes by 2% on average. Its competing phases and elements may have used any of our builds. Put on one zero, their energies agreed within 0.13 meV per atom in nine of ten, but about one magnetic run in fifty ended in another state."}, "notes": ["A learned potential took the relaxation's first steps, and DFT finished it. No distortion of lower symmetry was looked for, except any that an order of spins or orbitals brings, so the crystal may be unstable against one.", "The hull is built from a list of measured and predicted phases of these elements, in the same method. Most of those were relaxed by a learned potential and then loosely by DFT, which in a few left the potential's cell as it was.", "In our tests the cohesive energies of 22 transition metals missed by 0.4 eV per atom on average, and a compound carries its elements' errors in proportion.", "The states at the Fermi level are averaged over about 0.1 eV.", "A label such as Nb1 counts that element's sites, in the structure's order.", "The formation energy is relative to ferromagnetic bcc Fe, bcc Nb and trigonal Se.", "Our list of phases has no other structure of this formula, so none was compared.", "The relaxed crystal is itself among the listed phases, one from the Materials Project.", "Without a U, r²SCAN can turn an insulating sulfide or selenide with moments into a metal, as r²SCAN did GaV₄S₈ in our tests, though most such metals had no gap in HSE06 either.", "r²SCAN can give a metal moments that are too large, or that the real one lacks, and can choose the wrong order.", "r²SCAN puts the magnetic metals Cr, Fe and Co too low in energy beside many of their compounds, so this crystal's energy above the hull may be too high."], "caution": "Some of these results are doubtful; see the notes after them.", "structure": {"cell": {"a": 6.053, "c": 12.846}, "sites": [["Fe", "2c", "1/3", "2/3", 0.25], ["Nb", "2a", 0, 0, 0], ["Nb", "4f", "1/3", "2/3", 0.0002], ["Se", "12i", 0.0036, 0.3334, 0.8709]], "relaxed_in": "r²SCAN", "before_relaxation": {"source": "a calculated one from the Materials Project", "space_group": "P6_322", "cell": {"a": 6.074, "c": 12.865}, "sites": [["Fe", "2c", "1/3", "2/3", 0.25], ["Nb", "2a", 0, 0, 0], ["Nb", "4f", "1/3", "2/3", 0.0001], ["Se", "12i", 0.0035, 0.3333, 0.8708]]}}, "values": {"formation_energy_eV_per_atom": -0.928, "energy_above_hull_meV_per_atom": 5, "cohesive_energy_eV_per_atom": 4.84, "band_gap_eV": 0.0, "states_at_fermi_level_per_eV_per_atom": 0.49, "unenhanced_sommerfeld_coefficient_mJ_per_K2_per_mol_of_atoms": 1.14, "density_g_per_cm3": 6.59, "volume_Å3_per_atom": 20.38, "magnetic_order": "antiferromagnetic", "kind_of_order_is_decided_in_this_method": true, "net_moment_μB_per_formula_unit": 0.0, "dimensions_of_bonding": 3, "is_polar": false, "nearest_neighbours_Å": {"Fe–Se": 2.56, "Nb–Se": 2.6}, "neighbours": {"Fe": "6 Se at 2.56 Å and 2 Nb at 3.21 Å [FeSe₆ octahedron]", "Nb1": "6 Se at 2.60 Å and 6 Nb at 3.49 Å [NbSe₆ trigonal prism]", "Nb2": "6 Se (3 at 2.60 and 3 at 2.63 Å), 1 Fe at 3.21 Å and 6 Nb at 3.49 Å [NbSe₆ trigonal prism]", "Se": "1 Fe at 2.56 Å and 3 Nb (2 at 2.60 and 1 at 2.63 Å)"}, "lowest_mixture_of_other_formulas": [{"formula": "FeNb4Se8", "space_group": "P6_3/mmc", "share_of_atoms": 0.975, "formation_energy_eV_per_atom": -0.956, "structure_is_from": "the Materials Project"}, {"formula": "Fe", "share_of_atoms": 0.025}], "energy_above_that_mixture_meV_per_atom": 5}, "notes_on_the_results": {"notes": ["Through its 6 Se, Fe shares faces with 2 Nb, and corners with 12 Nb. Through its 6 Se, Nb1 shares edges with 6 Nb, and corners with 6 Fe. Through its 6 Se, Nb2 shares a face with 1 Fe, edges with 6 Nb, and corners with 3 Fe.", "In its magnetic order, a distortion shifts atoms by up to 0.02 Å, which is averaged out in the structure that is given."]}, "run_times": {"relaxation_and_ground_state": ["The learned potential PET-OMat, first guess at the structure, which DFT may not use (20 atoms): 11 s on 4 vCPUs (AMD EPYC).", "r²SCAN single point, 5 runs (20 atoms, spin-polarised): from 82 s (32 k-points) to 15 min (256 k-points) on 4 vCPUs, summing to 30 min.", "r²SCAN single point, 2 runs (spin-polarised, light settings): 2.0 min (40 atoms, 72 k-points) and 4.6 min (20 atoms, 108 k-points) on 16 vCPUs (Intel Xeon).", "r²SCAN relaxation, with its SCF unconverged (20 atoms, 108 k-points, spin-polarised, 1 step): 18 min on 4 vCPUs (Intel Xeon 6975P-C).", "r²SCAN relaxation (20 atoms, 108 k-points, spin-polarised, 8 steps): 14 min on 16 vCPUs (AMD EPYC).", "r²SCAN single point, 6 runs: from 35 s (20 atoms, 32 k-points, spin-polarised, light settings) to 20 min (40 atoms, 54 k-points, spin-polarised, light settings) on 4 vCPUs, summing to 40 min.", "r²SCAN single point, 3 runs (40 atoms, spin-polarised): from 6 s (54 k-points, light settings) to 10 s (72 k-points, light settings) on one H100 GPU, summing to 22 s.", "r²SCAN single point, 2 runs (40 atoms, 54 k-points, spin-polarised, light settings): 40 to 42 s each on 16 vCPUs (AMD EPYC).", "r²SCAN single point, with its SCF unconverged (20 atoms, 108 k-points, spin-polarised, light settings): 8.4 min on 4 vCPUs (AMD EPYC).", "r²SCAN relaxation, 4 runs (spin-polarised): from 8 s (20 atoms, 108 k-points, 7 steps) to 9 s (40 atoms, 54 k-points, 6 steps) on one H100 GPU, summing to 34 s.", "r²SCAN single point with band energies (40 atoms, 108 k-points, bands at 90 k-points, spin-polarised): 13 min on 16 vCPUs (Intel Xeon).", "Together these used 16 vCPU-hours and 57 s of an H100."]}}